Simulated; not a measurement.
{"formula": "SrBe13", "space_group": "Fm-3c", "property": "relaxed structure and formation energy", "method": {"name": "r²SCAN", "program": "dft", "known_error": "On alloys and other crystals with few anions or none in our tests, it missed measured formation enthalpies by 0.05 eV per atom and volumes by 1.5% on average. Its competing phases and elements may have used one too. Put on one zero, their energies agreed within 0.13 meV per atom in nine of ten, but about one magnetic run in fifty ended in another state."}, "notes": ["A learned potential took the relaxation's first steps, and DFT finished it. No distortion of lower symmetry was looked for, except any that an order of spins or orbitals brings, so the crystal may be unstable against one.", "The hull is built from a list of measured and predicted phases of these elements, in the same method. Most of those were relaxed by a learned potential and then loosely by DFT, which in a few left the potential's cell as it was.", "The states at the Fermi level are averaged over about 0.1 eV.", "A label such as Be1 counts that element's sites, in the structure's order.", "The formation energy is relative to fcc Sr (ferromagnetic in r²SCAN, unlike the real metal; the moments lower it by about 8 meV per atom) and hcp Be.", "Our list of phases has no other structure of this formula, so none was compared."], "structure": {"cell": {"a": 10.411}, "sites": [["Sr", "8a", 0.25, 0.25, 0.25], ["Be", "8b", 0, 0, 0], ["Be", "96i", 0, 0.11, 0.1755]], "relaxed_in": "r²SCAN", "before_relaxation": {"source": "a calculated one from the Materials Project", "space_group": "Fm-3c", "cell": {"a": 10.418}, "sites": [["Sr", "8a", 0.25, 0.25, 0.25], ["Be", "8b", 0, 0, 0], ["Be", "96i", 0, 0.1105, 0.1757]]}}, "values": {"formation_energy_eV_per_atom": -0.056, "energy_above_hull_meV_per_atom": 0, "cohesive_energy_eV_per_atom": 3.71, "band_gap_eV": 0.0, "states_at_fermi_level_per_eV_per_atom": 0.1, "unenhanced_sommerfeld_coefficient_mJ_per_K2_per_mol_of_atoms": 0.25, "density_g_per_cm3": 2.41, "volume_Å3_per_atom": 10.08, "magnetic_order": "none", "dimensions_of_bonding": 3, "is_polar": false, "nearest_neighbours_Å": {"Be–Be": 2.16, "Sr–Be": 3.08}, "neighbours": {"Sr": "24 Be at 3.08 Å", "Be1": "12 Be at 2.16 Å [icosahedron]", "Be2": "10 Be at 2.16 to 2.33 Å and 2 Sr at 3.08 Å"}, "lowest_mixture_of_other_formulas": [{"formula": "Be", "share_of_atoms": 0.929}, {"formula": "Sr", "share_of_atoms": 0.071}], "energy_above_that_mixture_meV_per_atom": -56}, "measured": ["Measured: density 2.378 g/cm³ (X-ray density)."], "notes_on_the_results": {"notes": ["The relaxed crystal is itself among the listed phases, one from the Materials Project, and the Materials Project or the COD lists a sample in its space group.", "No moments survive from a start with parallel spins."]}, "run_times": {"relaxation_and_ground_state": ["r²SCAN single point, 4 runs (28 atoms): from 5 s (5×5×5 k-mesh, light settings) to 14 s (7×7×7 k-mesh) on 4 vCPUs (AMD EPYC), summing to 38 s.", "r²SCAN relaxation (28 atoms, 5×5×5 k-mesh, 5 steps): 8 s on 16 vCPUs (AMD EPYC).", "r²SCAN single point with band energies (28 atoms, 6×6×6 k-mesh, bands at 47 k-points): 9 s on 16 vCPUs (AMD EPYC).", "Together these used 7.1 vCPU-minutes."]}}